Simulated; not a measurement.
{"material": "amorphous SiO₂/largely crystalline HfO₂ with an oxide layer of 75% Mg and 25% Ga", "family": "dipole layers between amorphous silica and largely crystalline hafnia", "design": {"dopant": "Ga", "codopant": "Mg", "share": 75}, "added_cations_1e14_per_cm2": {"Ga": 1.81, "Mg": 5.44}, "method": "Learned potentials made this structure. NEP89 quenched the two films, and PET-MAD relaxed them, and then, with every mass set to 25 u, melted the middle of the stack at 5000 K, held it at 3200 K for 4.5 ps, cooled it to 1400 K in 9 ps and then to 100 K, and relaxed it. r²SCAN at 500 eV (PAW, Γ point, dipole correction) then relaxed it for up to 12 steps, towards 0.12 eV/Å. Atoms tagged 0 stayed where the potentials put them, and those tagged 2 moved as one body. The undoped stacks' and crystalline oxides' values were calculated beforehand in the DFT code, with the same PAW files. A threshold shift is the vacuum step of a blank, which is the same stack with a layer of HfO₂, less this stack's.", "check_against_measurements": "This method missed its check: for six elements, differences between mean shifts were 0.32 V off, where 0.25 was allowed and predicting no change gives 0.44. That supports a large change's direction, and not its size. The other quantities are unchecked. No measured shift was compared for Ga.", "limits": "There is no silicon channel, gate metal or fixed charge, and the layer was put at the interface by hand. The potentials have no explicit long-range electrostatics. PET-MAD's energies favour large dipoles more than r²SCAN's do, so it probably exaggerates differences between layers. The slab's free faces can set its gap. The melt's height is fixed by an assumed volume for each oxide, which the added thickness mostly repeats.", "note": "This is one small glass. Its step scatters from glass to glass by 0.6 to 1.2 V, depending on the layer, so only the mean of many is a prediction. A state's shares are as the DFT code divides it among the atoms, and another division would give other shares.", "zero_of_the_shifts": "The blank only adds HfO₂ to HfO₂, which should shift nothing, yet its vacuum step lies 0.26 ± 0.05 V from that of the stack with no layer, for an unknown cause. So the zero of these shifts is unsure by about that much, and those from the blank were mostly more negative than the measured ones. This layer's mean shift is negative from the blank and positive from the stack with no layer, so the calculation doesn't show which way it moves a threshold.", "threshold_shift_of_all_cells_V": {"mean": -0.257, "standard_error": 0.077, "cells": 128, "mean_from_the_stack_with_no_layer": 0.007}, "r2SCAN": {"vacuum_step_hafnia_less_silica_eV": -0.568, "slab_gap_eV": 3.958, "highest_filled_state_shares": {"Si": 0.03, "O": 0.94, "Hf": 0.03, "Mg": 0.01, "Ga": 0.0}, "lowest_empty_state_shares": {"Si": 0.06, "O": 0.6, "Hf": 0.17, "Mg": 0.09, "Ga": 0.09}, "threshold_shift_V": -1.284, "largest_force_left_eV_per_angstrom": 0.119, "dopants": {"Ga": {"effective_coordination_number": 3.99, "oxygen_bond_angstrom": 1.865, "share_of_its_oxygens_on_Si": 0.0, "share_of_its_oxygens_on_Hf": 0.86}, "Mg": {"effective_coordination_number": 4.18, "oxygen_bond_angstrom": 2.036, "share_of_its_oxygens_on_Si": 0.29, "share_of_its_oxygens_on_Hf": 0.67}}, "Si_O_Si_bridges": 45, "oxygens_on_one_Si": 6, "O_O_bonds": 0}, "structure_from_the_learned_potentials": {"cell_angstrom": [10.5, 10.5, 28.0], "elements": "Si Si Si O O O O O Si O O O O O O O O O Si O Si O O O Si O O O O O Si O Si O O Si Si O Si Si Si O O O Si O O O Si O O Si O Si Si O O O O O O O O Si O O O Si Si O Si Si Hf O O Hf Hf O Hf O O O O O O Hf O Hf O Hf Hf O O Hf Hf O O O O Hf O O Hf O O O O Hf Hf Hf O Hf O O O O O Hf O O O O O Hf O Hf Hf O Hf O O O Hf O Hf O O O O O Hf O O O Mg O O O Mg Ga O O O Mg Mg O O Ga O Mg Mg", "tags": "10100011001001011011010010101011010110001111011001101101000110010101100012212221222112122222121212221112112111221111212111212122111122222121112111111111111111111", "positions_angstrom": [[5.218, 6.425, 10.819], [5.356, 6.507, 5.75], [5.483, 1.723, 9.116], [4.18, 5.397, 5.59], [1.628, 4.806, 5.518], [1.114, 8.47, 7.684], [4.664, 2.658, 10.153], [4.66, 4.173, 12.408], [8.049, 5.33, 5.962], [6.78, 2.412, 8.415], [0.336, 1.375, 12.194], [6.089, 2.103, 5.898], [2.906, 4.525, 7.814], [2.899, 2.249, 12.134], [0.042, 10.028, 5.886], [8.835, 3.085, 11.469], [6.737, 6.354, 11.325], [6.75, 5.894, 5.157], [3.076, 5.568, 9.026], [5.514, 1.669, 12.379], [1.043, 8.726, 6.092], [5.408, 7.8, 9.79], [2.514, 9.02, 5.533], [9.442, 9.755, 8.218], [0.461, 1.742, 9.353], [4.476, 9.098, 7.437], [1.013, 7.29, 12.028], [7.927, 3.803, 6.471], [2.697, 10.147, 11.975], [8.487, 1.21, 6.668], [9.659, 4.046, 10.464], [1.779, 1.165, 10.036], [0.017, 8.71, 8.842], [10.192, 5.196, 11.511], [3.513, 2.834, 5.877], [1.926, 0.993, 11.685], [9.34, 1.503, 11.547], [0.571, 7.324, 5.432], [4.574, 1.642, 6.25], [4.758, 7.742, 8.27], [4.401, 2.707, 11.774], [9.572, 1.153, 9.982], [6.153, 0.548, 10.057], [6.858, 8.123, 15.897], [0.358, 5.767, 5.871], [0.365, 3.341, 9.675], [0.397, 9.163, 10.361], [5.62, 6.753, 7.333], [9.351, 6.058, 8.397], [1.755, 5.704, 9.944], [8.8, 4.912, 9.411], [4.083, 9.208, 5.856], [4.459, 5.33, 9.88], [1.222, 5.823, 11.468], [9.804, 0.37, 7.09], [9.661, 7.378, 9.198], [4.896, 7.964, 5.131], [0.142, 5.61, 7.492], [4.504, 1.344, 7.854], [8.034, 0.683, 12.052], [2.186, 4.959, 12.374], [0.369, 1.413, 7.794], [4.37, 0.25, 5.432], [3.663, 5.365, 12.939], [9.456, 5.36, 5.136], [8.913, 7.981, 11.756], [3.315, 7.041, 8.437], [10.458, 8.525, 11.842], [6.427, 0.523, 11.692], [8.207, 6.273, 7.283], [3.06, 4.377, 6.19], [7.349, 2.369, 6.879], [2.736, 7.571, 17.24], [9.964, 5.182, 22.812], [6.467, 7.989, 22.868], [8.147, 10.383, 18.679], [1.217, 9.14, 22.437], [9.966, 10.432, 22.814], [8.214, 3.889, 22.442], [6.111, 9.354, 18.102], [1.216, 7.67, 21.046], [1.214, 5.146, 20.854], [2.964, 5.182, 22.808], [4.848, 0.025, 14.829], [0.671, 0.329, 16.779], [2.966, 1.306, 21.338], [4.913, 1.342, 17.153], [8.218, 9.139, 22.441], [6.462, 2.739, 22.869], [6.465, 1.303, 21.343], [1.215, 3.89, 22.436], [8.213, 2.418, 21.055], [4.176, 3.165, 15.104], [2.966, 6.556, 21.338], [3.084, 4.494, 16.07], [4.724, 10.395, 20.856], [6.541, 1.176, 19.234], [2.966, 7.992, 22.864], [4.721, 5.146, 20.856], [4.716, 3.89, 22.439], [2.961, 6.442, 19.252], [10.047, 6.027, 19.144], [4.675, 0.141, 18.746], [8.216, 7.669, 21.052], [8.39, 5.924, 14.146], [8.582, 8.521, 18.3], [8.215, 5.143, 20.858], [1.326, 10.265, 18.667], [8.439, 4.398, 15.595], [0.878, 9.537, 15.019], [4.718, 7.67, 21.05], [9.963, 1.304, 21.341], [1.051, 8.37, 18.211], [8.627, 3.379, 17.479], [1.912, 2.782, 16.201], [1.495, 5.858, 16.932], [8.215, 10.394, 20.859], [6.719, 2.474, 17.291], [6.465, 5.18, 22.815], [0.1, 9.39, 13.169], [2.311, 8.313, 15.471], [9.922, 3.227, 15.2], [1.214, 10.395, 20.854], [0.048, 2.325, 16.857], [9.969, 7.991, 22.864], [3.538, 1.411, 15.538], [4.719, 9.14, 22.439], [1.213, 2.419, 21.047], [1.316, 4.998, 18.785], [0.545, 3.275, 18.48], [4.29, 6.21, 16.978], [2.154, 0.474, 14.494], [6.467, 6.553, 21.342], [4.716, 2.42, 21.049], [9.965, 6.555, 21.34], [6.466, 10.43, 22.817], [2.967, 10.432, 22.807], [3.312, 9.418, 17.928], [2.964, 2.742, 22.862], [6.462, 6.538, 19.089], [4.742, 5.272, 18.721], [2.87, 1.036, 19.25], [9.966, 2.741, 22.866], [9.97, 0.728, 19.09], [7.1, 8.336, 11.133], [8.392, 6.085, 16.877], [4.223, 6.692, 12.089], [7.777, 0.715, 16.868], [10.002, 7.333, 17.602], [8.394, 7.348, 15.31], [3.258, 4.076, 18.12], [6.82, 3.365, 15.541], [6.252, 3.987, 18.493], [8.465, 6.121, 12.254], [6.273, 10.005, 16.023], [5.985, 9.555, 12.179], [9.905, 8.227, 15.724], [6.978, 7.701, 17.75], [3.478, 5.672, 14.467], [8.205, 4.998, 18.78], [4.122, 9.787, 13.198]]}, "structure_after_r2SCAN": {"cell_angstrom": [10.5, 10.5, 28.0], "elements": "Si Si Si O O O O O Si O O O O O O O O O Si O Si O O O Si O O O O O Si O Si O O Si Si O Si Si Si O O O Si O O O Si O O Si O Si Si O O O O O O O O Si O O O Si Si O Si Si Hf O O Hf Hf O Hf O O O O O O Hf O Hf O Hf Hf O O Hf Hf O O O O Hf O O Hf O O O O Hf Hf Hf O Hf O O O O O Hf O O O O O Hf O Hf Hf O Hf O O O Hf O Hf O O O O O Hf O O O Mg O O O Mg Ga O O O Mg Mg O O Ga O Mg Mg", "tags": "10100011001001011011010010101011010110001111011001101101000110010101100012212221222112122222121212221112112111221111212111212122111122222121112111111111111111111", "positions_angstrom": [[5.303, 6.426, 10.787], [5.356, 6.507, 5.75], [5.492, 1.707, 9.115], [4.18, 5.397, 5.59], [1.628, 4.806, 5.518], [1.114, 8.47, 7.684], [4.688, 2.651, 10.145], [4.728, 4.143, 12.374], [8.049, 5.33, 5.962], [6.78, 2.412, 8.415], [0.411, 1.328, 12.173], [6.089, 2.103, 5.898], [2.906, 4.525, 7.814], [2.93, 2.247, 12.108], [0.042, 10.028, 5.886], [8.94, 3.085, 11.483], [6.825, 6.359, 11.298], [6.75, 5.894, 5.157], [3.147, 5.553, 9.028], [5.546, 1.634, 12.371], [1.043, 8.726, 6.092], [5.45, 7.799, 9.768], [2.514, 9.02, 5.533], [9.442, 9.755, 8.218], [0.51, 1.737, 9.347], [4.476, 9.098, 7.437], [1.128, 7.303, 11.988], [7.927, 3.803, 6.471], [2.8, 10.13, 11.903], [8.487, 1.21, 6.668], [9.749, 4.05, 10.468], [1.835, 1.15, 9.998], [0.017, 8.71, 8.842], [10.288, 5.198, 11.506], [3.513, 2.834, 5.877], [2.002, 0.962, 11.642], [9.409, 1.492, 11.548], [0.571, 7.324, 5.432], [4.574, 1.642, 6.25], [4.758, 7.742, 8.27], [4.442, 2.676, 11.765], [9.624, 1.155, 9.979], [6.178, 0.541, 10.046], [7.2, 8.005, 15.887], [0.358, 5.767, 5.871], [0.43, 3.337, 9.658], [0.423, 9.163, 10.352], [5.62, 6.753, 7.333], [9.351, 6.058, 8.397], [1.866, 5.631, 9.995], [8.856, 4.902, 9.427], [4.083, 9.208, 5.856], [4.566, 5.329, 9.825], [1.323, 5.81, 11.505], [9.804, 0.37, 7.09], [9.653, 7.383, 9.193], [4.896, 7.964, 5.131], [0.142, 5.61, 7.492], [4.504, 1.344, 7.854], [8.08, 0.69, 12.026], [2.258, 4.988, 12.48], [0.369, 1.413, 7.794], [4.37, 0.25, 5.432], [3.782, 5.349, 12.943], [9.456, 5.36, 5.136], [9.018, 7.967, 11.816], [3.315, 7.041, 8.437], [10.559, 8.528, 11.857], [6.468, 0.498, 11.681], [8.207, 6.273, 7.283], [3.06, 4.377, 6.19], [7.349, 2.369, 6.879], [3.067, 7.444, 17.163], [10.317, 5.01, 22.798], [6.82, 7.817, 22.854], [8.487, 10.222, 18.677], [1.57, 8.968, 22.422], [10.319, 10.26, 22.799], [8.567, 3.718, 22.427], [6.446, 9.205, 18.106], [1.569, 7.499, 21.032], [1.567, 4.974, 20.84], [3.317, 5.011, 22.794], [5.16, -0.078, 14.83], [1.028, 0.196, 16.74], [3.319, 1.135, 21.324], [5.25, 1.215, 17.157], [8.57, 8.968, 22.427], [6.815, 2.568, 22.854], [6.818, 1.132, 21.329], [1.568, 3.719, 22.422], [8.566, 2.247, 21.04], [4.475, 3.016, 15.075], [3.319, 6.385, 21.324], [3.384, 4.343, 16.049], [5.077, 10.224, 20.841], [6.886, 1.025, 19.217], [3.319, 7.821, 22.849], [5.074, 4.975, 20.842], [5.069, 3.718, 22.424], [3.302, 6.289, 19.231], [10.394, 5.88, 19.123], [5.015, -0.01, 18.736], [8.569, 7.498, 21.038], [8.653, 5.787, 14.141], [8.913, 8.364, 18.289], [8.568, 4.971, 20.844], [1.673, 10.111, 18.65], [8.732, 4.254, 15.58], [1.16, 9.421, 15.015], [5.071, 7.499, 21.036], [10.316, 1.132, 21.327], [1.4, 8.225, 18.181], [8.952, 3.249, 17.48], [2.209, 2.637, 16.151], [1.832, 5.723, 16.912], [8.568, 10.222, 20.844], [7.055, 2.324, 17.306], [6.818, 5.009, 22.801], [0.261, 9.379, 13.19], [2.602, 8.18, 15.403], [10.216, 3.089, 15.193], [1.567, 10.224, 20.84], [0.346, 2.189, 16.854], [10.322, 7.82, 22.85], [3.854, 1.272, 15.576], [5.072, 8.968, 22.425], [1.566, 2.247, 21.033], [1.659, 4.872, 18.778], [0.902, 3.145, 18.444], [4.644, 6.113, 16.962], [2.549, 0.268, 14.441], [6.82, 6.382, 21.328], [5.069, 2.249, 21.035], [10.318, 6.383, 21.326], [6.819, 10.258, 22.803], [3.32, 10.261, 22.793], [3.655, 9.29, 17.854], [3.316, 2.571, 22.848], [6.815, 6.382, 19.072], [5.074, 5.15, 18.701], [3.215, 0.867, 19.234], [10.319, 2.57, 22.851], [10.318, 0.575, 19.047], [7.209, 8.326, 11.166], [8.728, 5.944, 16.865], [4.307, 6.66, 12.06], [8.134, 0.57, 16.868], [10.339, 7.189, 17.598], [8.72, 7.198, 15.319], [3.615, 3.932, 18.069], [7.138, 3.193, 15.546], [6.568, 3.842, 18.481], [8.544, 6.097, 12.267], [6.607, 9.88, 15.996], [6.057, 9.528, 12.162], [10.247, 8.064, 15.706], [7.301, 7.559, 17.733], [3.726, 5.596, 14.489], [8.529, 4.868, 18.769], [4.151, 9.804, 13.26]]}, "run_times": ["melt and quench of 2 cells with the learned potential PET-MAD, 64 runs (161 atoms): 2,047 to 5,762 s each on 4 vCPUs (AMD EPYC, Intel Xeon).", "r²SCAN relaxation, 128 runs (161 atoms): 95 to 1,109 s each on 16 vCPUs (AMD EPYC, Intel Xeon).", "HSE06 single point, 4 runs (161 atoms): 437 to 727 s each on 16 vCPUs (AMD EPYC, Intel Xeon)."]}